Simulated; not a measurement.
{"formula": "ZrSn2Cl8", "space_group": "C2/m", "property": "spin–orbit splittings at the band edges", "method": {"name": "r²SCAN with spin–orbit coupling", "program": "dft", "known_error": "In our tests on 11 semiconductors with no atom heavier than tellurium, r²SCAN's split-off energies were typically 5% under the measured ones (in Carrier and Wei, arXiv:cond-mat/0403409), while its gaps are usually too narrow, and its spin splittings have had only one test against measurement (Sakano et al., arXiv:1205.3005)."}, "notes": ["The bands, and so the gap, were made self-consistent with spin–orbit coupling, with no atom moved.", "The crystal has an inversion, which with time reversal keeps every level twofold, so no band's spins are split.", "Coordinates of k are in the reciprocal axes of the conventional cell.", "The remaining notes are on the crystal's structure and ground state.", "The gap of a halide in r²SCAN+rVV10 is typically 25 to 35% too narrow, by our tests."], "values": {"r²SCAN_gap_without_the_coupling_eV": 2.63, "r²SCAN_gap_with_the_coupling_eV": 2.61, "valence_top_at": "zone-boundary point k = (0.5, 0.5, −0.5)", "conduction_bottom_at": "near k = (1, 0.04, −0.5)", "valence_spin_splitting_meV": 0, "valence_spin_splitting_coefficient_α_eV_Å": 0, "conduction_spin_splitting_meV": 0, "conduction_spin_splitting_coefficient_α_eV_Å": 0}, "structure": {"cell": {"a": 11.725, "b": 8.885, "c": 6.185, "beta": 109.41}, "sites": [["Zr", "2a", 0, 0, 0], ["Sn", "4i", 0.3441, 0, 0.5725], ["Cl", "4i", 0.1208, 0, 0.7522], ["Cl", "4i", 0.4166, 0, 0.211], ["Cl", "8j", 0.1403, 0.1937, 0.243]], "relaxed_in": "r²SCAN+rVV10", "starting_structure": "a calculated one from the Alexandria database"}, "ground_state": {"method": "r²SCAN+rVV10", "program": "dft", "energy_above_hull_meV_per_atom": 34, "magnetic_order": "none"}, "notes_on_the_results": {"notes": ["Without the coupling, neither edge is a threefold level that lies clear of the other bands, so no split-off energy is given."]}, "run_times": {"this_property": ["r²SCAN single point, 2 runs (11 atoms): 8 s (30 k-points) and 22 s (147 k-points) on 4 vCPUs (Intel Xeon).", "r²SCAN single point with band energies (11 atoms, 30 k-points, bands at 90 k-points): 9 s on 16 vCPUs (Intel Xeon).", "r²SCAN single point with band energies, 2 runs (11 atoms, 30 k-points): 16 s (bands at 15 k-points) and 18 s (bands at 42 k-points) on 4 vCPUs (Intel Xeon).", "r²SCAN+SOC single point with band energies (11 atoms, 30 k-points, with a search for the band edges over many further k-points): 14 s on 16 vCPUs (Intel Xeon).", "Together these used 10 vCPU-minutes."]}}